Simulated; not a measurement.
{"formula": "CuTa2(P2O7)3", "space_group": "P2_1/c", "property": "relaxed structure and formation energy", "method": {"name": "r²SCAN", "program": "dft", "known_error": "On oxides and halides in our tests, it missed measured formation enthalpies by 0.07 eV per atom and volumes by 1% on average. Its competing phases and elements may have used any of our builds. Put on one zero, their energies agreed within 0.13 meV per atom in nine of ten, but about one magnetic run in fifty ended in another state."}, "notes": ["The values with spin–orbit coupling rest on a further run, with no atom moved and the spins started along c. All the others leave it out.", "The hull is built from a list of measured and predicted phases of these elements, in the same method. Most of those were relaxed by a learned potential and then loosely by DFT, which in a few left the potential's cell as it was.", "In our tests the cohesive energies of 22 transition metals missed by 0.4 eV per atom on average, and a compound carries its elements' errors in proportion.", "A label such as P1 counts that element's sites, in the structure's order.", "The formation energy is relative to fcc Cu, bcc Ta, black P (measured enthalpies usually start from red P or else from white P, which lies higher) and O₂ molecules.", "Our list of phases has no other structure of this formula, so none was compared.", "r²SCAN can choose the wrong magnetic order, or give one to a crystal that really has none."], "caution": "Some of these results are doubtful; see the notes after them.", "values": {"formation_energy_eV_per_atom": -2.422, "energy_above_hull_meV_per_atom": 0, "cohesive_energy_eV_per_atom": 5.75, "band_gap_eV": 1.26, "gap_is_direct": true, "least_direct_gap_eV": 1.26, "density_g_per_cm3": 3.99, "volume_Å3_per_atom": 13.13, "magnetic_order": "ferromagnetic", "kind_of_order_is_decided_in_this_method": false, "net_moment_μB_per_formula_unit": 1.0, "formation_energy_with_spin_orbit_eV_per_atom": -2.421, "band_gap_with_spin_orbit_eV": 1.25, "dimensions_of_bonding": 3, "is_polar": false, "nearest_neighbours_Å": {"P–O": 1.46, "Cu–O": 1.95, "Ta–O": 1.95}, "neighbours": {"Cu": "6 O (2 at 1.95, 2 at 1.98 and 2 at 2.27 Å) [CuO₆ octahedron, uneven bonds, angles 87 to 93°]", "Ta": "6 O (2 at 1.95, 1 at 1.96 and 3 at 1.97 Å) [TaO₆ octahedron, angles 87 to 93°]", "P1, P2 and P3": "4 O at 1.46 to 1.60 Å", "O1": "2 P at 1.56 Å (180° apart)", "O2, O5, O6, O8, O9 and O11": "1 P at 1.53 to 1.56 Å and 1 Ta at 1.95 to 1.97 Å (P–O–Ta 148 to 161°)", "O3": "1 P at 1.46 Å and 1 Cu at 2.27 Å (P–O–Cu 139°)", "O4 and O7": "1 P at 1.48 Å and 1 Cu at 1.95 to 1.98 Å (P–O–Cu 135 to 140°)", "O10": "2 P at 1.59 and 1.60 Å (134° apart)"}, "lowest_mixture_of_other_formulas": [{"formula": "CuP4O11", "space_group": "P-1", "share_of_atoms": 0.533, "formation_energy_eV_per_atom": -2.038, "structure_is_from": "the Materials Project"}, {"formula": "TaO(PO4)", "space_group": "Pnma", "share_of_atoms": 0.467, "formation_energy_eV_per_atom": -2.812, "structure_is_from": "the Materials Project"}], "energy_above_that_mixture_meV_per_atom": -23}, "structure": {"cell": {"a": 6.536, "b": 7.824, "c": 16.72, "beta": 112.89}, "sites": [["Cu", "2a", 0, 0, 0], ["Ta", "4e", 0.2932, 0.0259, 0.3336], ["P", "4e", 0.1881, 0.6026, 0.3359], ["P", "4e", 0.205, 0.1195, 0.5188], ["P", "4e", 0.4362, 0.6032, 0.6648], ["O", "2c", 0, 0, 0.5], ["O", "4e", -0.0106, 0.0835, 0.2582], ["O", "4e", 0.153, 0.4906, 0.3995], ["O", "4e", 0.1637, 0.2102, 0.0475], ["O", "4e", 0.2056, 0.7042, 0.8562], ["O", "4e", 0.2464, 0.1149, 0.4343], ["O", "4e", 0.2641, 0.6298, 0.5767], ["O", "4e", 0.3442, 0.5756, 0.7355], ["O", "4e", 0.3974, 0.0271, 0.5896], ["O", "4e", 0.4171, 0.564, 0.3254], ["O", "4e", 0.397, 0.247, 0.3076]], "relaxed_in": "r²SCAN", "before_relaxation": {"source": "a guess, made by putting other elements into another crystal's structure, and relaxing or resizing it with learned potentials", "space_group": "P2_1/c", "cell": {"a": 6.607, "b": 7.981, "c": 16.869, "beta": 112.87}, "sites": [["Cu", "2a", 0, 0, 0], ["Ta", "4e", 0.301, 0.0209, 0.3338], ["P", "4e", 0.1813, 0.6036, 0.335], ["P", "4e", 0.2011, 0.1184, 0.5147], ["P", "4e", 0.4424, 0.603, 0.6654], ["O", "2c", 0, 0, 0.5], ["O", "4e", 0.003, 0.0803, 0.2559], ["O", "4e", 0.1517, 0.5028, 0.402], ["O", "4e", 0.162, 0.2125, 0.0413], ["O", "4e", 0.2065, 0.7054, 0.8509], ["O", "4e", 0.2358, 0.1072, 0.4297], ["O", "4e", 0.2632, 0.619, 0.5792], ["O", "4e", 0.3641, 0.5754, 0.7392], ["O", "4e", 0.3974, 0.0314, 0.5847], ["O", "4e", 0.4026, 0.5566, 0.3226], ["O", "4e", 0.4067, 0.2416, 0.3133]]}}, "notes_on_the_results": {"notes": ["DFT reaches this structure both by itself and after a learned potential has taken the relaxation's first steps. No distortion of lower symmetry was looked for, except any that an order of spins or orbitals brings, so the crystal may be unstable against one.", "The lowest orders that were compared lie within 1 meV per magnetic atom of each other, so in this method the crystal would order only below about 10 K, if at all, unless other pairs of spins couple more strongly.", "Through its 6 O, Cu shares corners with 6 P. Through its 6 O, Ta shares corners with 6 P. Through its 4 O, each P shares corners with 1 Cu, 2 Ta and 1 P (P–O–P 134 to 180°).", "The relaxed crystal is itself among the listed phases, one built by analogy with a form of MnTa₂P₆O₂₁.", "The magnetic order is undecided, since the lowest states are too close to rank with confidence.", "The band gap is direct, at the zone-boundary point k = (0.5, 0, 0). Both edges of the gap belong to the minority spin. The valence bands are as high at the zone-boundary point k = (0.5, 0.5, 0), to within 0.01 eV. Here k is in the reciprocal axes of the conventional cell.", "Without a U, the gap in r²SCAN of a compound with moments on an open d shell can be several times too narrow."]}, "run_times": {"relaxation_and_ground_state": ["The learned potential PET-MAD, first guess at the structure, which DFT may not use (60 atoms): 21 s on 4 vCPUs (Intel Xeon).", "r²SCAN single point, 14 runs (spin-polarised): from 14 s (60 atoms, 8 k-points, light settings) to 1.7 min (120 atoms, 4 k-points, light settings) on 16 vCPUs, summing to 9.3 min.", "r²SCAN single point (60 atoms, 8 k-points, light settings): 13 s on 4 vCPUs (AMD EPYC).", "r²SCAN relaxation, 2 runs (60 atoms, spin-polarised): 32 s (8 k-points, 6 steps) and 38 s (18 k-points, 7 steps) on 16 vCPUs (AMD EPYC).", "r²SCAN single point with band energies, 3 runs (60 atoms, spin-polarised): from 27 s (8 k-points, bands at 15 k-points) to 63 s (48 k-points, bands at 28 k-points) on 16 vCPUs (AMD EPYC), summing to 2.4 min.", "r²SCAN+SOC single point with band energies (60 atoms, 8 k-points, bands at 15 k-points): 83 s on 16 vCPUs (AMD EPYC).", "Together these used 3.8 vCPU-hours."]}}